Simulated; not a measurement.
{"formula": "RbAcTa2O7", "space_group": "P4/mmm", "property": "band gap", "method": {"name": "HSE06, without phonons or spin–orbit coupling, but for the values that name the coupling", "program": "dft", "known_error": "In our tests on 25 oxides of early transition metals to which it gave 2 to 4 eV, HSE06 missed the measured gap, mostly an edge of absorption, by 0.4 eV on average, and was usually too wide."}, "notes": ["The change that spin–orbit coupling makes to the gap is from HSE06 made self-consistent with it."], "structure": {"cell": {"a": 3.898, "c": 11.342}, "sites": [["Rb", "1a", 0, 0, 0], ["Ac", "1b", 0, 0, 0.5], ["Ta", "2h", 0.5, 0.5, 0.2918], ["O", "1d", 0.5, 0.5, 0.5], ["O", "2h", 0.5, 0.5, 0.1351], ["O", "4i", 0, 0.5, 0.3286]], "relaxed_in": "r²SCAN", "starting_structure": "a calculated one from the Alexandria database"}, "values": {"band_gap_eV": 3.93, "gap_type": "indirect", "valence_top_at": "M", "conduction_bottom_at": "Γ", "least_direct_gap_eV": 4.16, "least_direct_gap_at": "Γ", "band_gap_with_spin_orbit_eV": 3.84, "least_direct_gap_with_spin_orbit_eV": 3.99}, "ground_state": {"method": "r²SCAN", "program": "dft", "energy_above_hull_meV_per_atom": 6, "band_gap_eV": 2.87, "band_gap_with_spin_orbit_eV": 2.78, "magnetic_order": "none"}, "run_times": {"this_property": ["HSE06 single point with band energies, 2 runs (11 atoms): 8 s (18 k-points, bands at 1 k-point) and 22 s (50 k-points, bands at 5 k-points) on 16 vCPUs.", "HSE06+SOC single point with band energies (11 atoms, 18 k-points, bands at 1 k-point): 1.8 min on 32 vCPUs (Intel Xeon).", "Together these used 66 vCPU-minutes."]}}